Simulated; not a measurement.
{"formula": "Sc2Ga8Al", "space_group": "P4/mmm", "property": "Bader charges", "method": {"name": "r²SCAN, with Bader's analysis of the density", "program": "our DFT code", "known_error": "In our tests on over 100 crystals, our DFT code's and VASP's mean charges of an element differed by 0.01 e in the median, and by about 0.3 e at most, in perchlorates, where our DFT code's match a calculation with all the electrons."}, "notes": ["A Bader charge is not an oxidation state: in a salt it's usually smaller, and in an alloy it also counts how the atoms share the space.", "Our own script averages the atoms' charges, and gives any maximum of the density on a bond between two like atoms of a non-metal or metalloid to those atoms.", "Electrons between the atoms, as in an electride, count as an atom's unless the density has a maximum there."], "structure": {"cell": {"a": 4.02, "c": 11.955}, "sites": [["Sc", "2g", 0, 0, 0.3303], ["Ga", "2e", 0, 0.5, 0.5], ["Ga", "2h", 0.5, 0.5, 0.3239], ["Ga", "4i", 0, 0.5, 0.1473], ["Al", "1a", 0, 0, 0]], "relaxed_in": "r²SCAN", "starting_structure": "a calculated one from the Alexandria database"}, "values": {"mean_charges_e": {"Sc": 1.41, "Ga": -0.51, "Al": 1.26}, "mean_basin_volumes_Å3": {"Sc": 11.3, "Ga": 19.9, "Al": 11.2}}, "ground_state": {"method": "r²SCAN", "program": "our DFT code", "energy_above_hull_meV_per_atom": 62, "magnetic_order": "none"}, "run_times": {"this_property": ["Our DFT code, r²SCAN single point with Bader charges (11 atoms, 432 k-points): 25 s on 4 vCPUs (AMD EPYC)."]}}